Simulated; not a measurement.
{"formula": "TeO2", "space_group": "P2_12_12_1", "property": "point defect", "of": {"defect": "Te vacancy"}, "method": {"name": "HSE06 supercell at one k-point, with the atoms held where r²SCAN left them after a search in PBEsol, and corrected for its size", "program": "VASP 6.6.1, with our DFT code for the band gap and the permittivities, and pydefect 0.10.1 for the correction", "known_error": "This sort of defect wasn't checked systematically, but donors' levels deeper than 0.1 eV were 0.3 eV from measured ones on average, and anion vacancies' 0.5 eV."}, "notes": ["Charges from +2 to −4 were calculated, in a supercell of 48 atoms whose images lie 9.8 Å apart. There, at one mean-value k-point, away from Γ, VASP relaxed 46 defect structures with PBEsol, and then, with r²SCAN, the best at each charge that the defect held. A relaxation stops, often at its first step in the second functional, once it is predicted to gain under 4 meV more in the first or 8 meV in the second, and that gain is counted. One that runs out of steps may have up to 50 meV left. The size correction (after Kumagai and Oba) uses a static permittivity of 11 to 22 by axis.", "Each charge's spin was chosen at a k-point that splits degenerate levels, and in PBEsol unless another came close there, so a higher one may be the true one. Only the nearest neighbours are listed, so longer bonds may be left out.", "The remaining notes are on the crystal's structure and ground state.", "The gap in r²SCAN is typically 20 to 30% too narrow, by our tests.", "With spin–orbit coupling a gap in r²SCAN is usually too narrow, so it needn't be nearer the real one than the gap without."], "caution": "Some of these results are doubtful; see the notes after them.", "structure": {"cell": {"a": 4.433, "b": 4.882, "c": 8.785}, "sites": [["Te", "4a", 0.1184, 0.0321, 0.3975], ["O", "4a", 0.1712, 0.2464, 0.2246], ["O", "4a", 0.2252, 0.3572, 0.5397]], "relaxed_in": "r²SCAN", "starting_structure": "a measured one from the Crystallography Open Database"}, "values": {"host_band_gap_eV": 4.25, "stable_charges": [1, 0, -4], "transition_levels": [{"charges": "+1/0", "above_valence_band_eV": 0.71, "below_conduction_band_eV": 3.54}, {"charges": "0/-4", "above_valence_band_eV": 1.88, "below_conduction_band_eV": 2.36}]}, "ground_state": {"method": "r²SCAN", "program": "our DFT code", "energy_above_hull_meV_per_atom": 0, "magnetic_order": "none"}, "notes_on_the_results": {"notes": ["VASP then ran HSE06 on eight of the defect's structures and on the perfect cell, with the atoms held. Those are the states that were stable in r²SCAN or might become so, and the hybrid hasn't tested any other charge. The valence-band top is the perfect cell's highest level, moved by r²SCAN's step from its k-point to the true top, and the gap of 4.2 eV is HSE06's by our DFT code. These values leave out spin–orbit coupling, which narrows the ground state's gap by 0.13 eV.", "As the Fermi level rises through the gap, the defect's charge goes from +1 to 0, then −4. (+1/0) lies 0.71 eV above the valence-band top and 3.54 eV below the conduction-band bottom. (0/−4) lies 1.88 eV above the valence-band top and 2.36 eV below the conduction-band bottom. It takes more than one electron at once (negative U), and there the charge −1 lies 0.64 eV higher, −2 lies 0.42 eV higher and −3 lies 0.77 eV higher.", "At a charge of −4, its 4 nearest O (at first 1.86 to 2.18 Å away) move by up to 0.4 Å outwards and 0.1 Å inwards. At a charge of 0, with two unpaired electrons and 97% of the atoms' spin on two O, one O atom nearby moves 2.3 Å, into the empty site, and then has 1 O at 1.24 Å, while one other O atom moves 1.2 Å towards the site. At a charge of +1, with one unpaired electron and 94% of the atoms' spin on two O, one O atom nearby moves 2.2 Å, into the empty site, and then has 1 O at 1.26 Å, while one other O atom moves 1.2 Å towards the site.", "At a charge of 0, HSE06 leaves a force of 2.1 eV/Å, net of any in the perfect cell, on an atom, so that state might gain up to some tenths of an eV by relaxing.", "Where this defect's charge is +2, +1 or −2, an atom has left its site, or a carrier lies some way off, so the defect has no clear centre. The size correction's point charge is then put at whichever of several places, among the defect's parts, makes the correction largest. One point charge describes so extended a defect only roughly, so those energies and their levels are less sure.", "At a charge of +2 and 0 at least one starting structure didn't settle, or rearranged the whole cell, and is left out. At a charge of −2 or above, the vacancy's holes can bond the anions around it in many ways. So further starting structures brought those anions together, or moved one towards the empty site. The most promising new structures, if any, were also relaxed in r²SCAN, and count where it finds them clearly lower. A still lower one isn't ruled out.", "HSE06 often makes so wide a gap too narrow, by a few tenths of an eV or, in the widest, by over 2 eV, so levels may lie further from one edge or both than is given, and one just inside the true gap may be missed.", "At one or more charges, the potentials at the distant atoms, on which the correction for the supercell's size is aligned, disagree among themselves. So that correction is unusually uncertain there, and the values that it's likeliest to spoil aren't given."]}, "run_times": {"this_property": ["Our DFT code, r²SCAN single point (12 atoms, 48 k-points): 8 s on 4 vCPUs (AMD EPYC).", "Our DFT code, HSE06 single point with band energies (12 atoms, 32 k-points, bands at 4 k-points): 43 s on 16 vCPUs (AMD EPYC).", "Our DFT code, r²SCAN single point with band energies (12 atoms, 108 k-points, bands at 4 k-points): 9 s on 4 vCPUs (AMD EPYC).", "Our DFT code, r²SCAN DFPT Γ-point phonons, permittivity and Born charges with their ground state (12 atoms, 48 k-points, further k-points of its own for the field's response): 21 s on 16 vCPUs (AMD EPYC).", "pydefect, finite-size charge corrections, 58 runs: 2 to 4 s each on 4 vCPUs, summing to 2.0 min.", "Its runs, timed or not, include those on the perfect crystal, and the semilocal search for the defect's structures."]}}